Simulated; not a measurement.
{"material": "amorphous SiO₂/largely crystalline HfO₂ with an oxide layer of Tc", "family": "dipole layers between amorphous silica and largely crystalline hafnia", "design": {"dopant": "Tc", "codopant": null, "share": 50}, "added_cations_1e14_per_cm2": {"Tc": 7.26}, "method": "Learned potentials made this structure. NEP89 quenched the two films, and PET-MAD relaxed them, and then, with every mass set to 25 u, melted the middle of the stack at 5000 K, held it at 3200 K for 4.5 ps, cooled it to 1400 K in 9 ps and then to 100 K, and relaxed it. r²SCAN at 500 eV (PAW, Γ point, dipole correction) then relaxed it for up to 12 steps, towards 0.12 eV/Å. Atoms tagged 0 stayed where the potentials put them, and those tagged 2 moved as one body. The undoped stacks' and crystalline oxides' values were calculated beforehand in the DFT code, with the same PAW files. A threshold shift is the vacuum step of a blank, which is the same stack with a layer of HfO₂, less this stack's. In trials with Tc alone, no chain of bonds joined the silica to the hafnia in 8 of 11 cells. The shift of such a cell is that of two separate faces with the oxide between them, and not of a bonded gate stack.", "check_against_measurements": "This method missed its check: for six elements, differences between mean shifts were 0.32 V off, where 0.25 was allowed and predicting no change gives 0.44. That supports a large change's direction, and not its size. The other quantities are unchecked. No measured shift was compared for Tc.", "limits": "There is no silicon channel, gate metal or fixed charge, and the layer was put at the interface by hand. The potentials have no explicit long-range electrostatics. PET-MAD's energies favour large dipoles more than r²SCAN's do, so it probably exaggerates differences between layers. The slab's free faces can set its gap. The melt's height is fixed by an assumed volume for each oxide, which the added thickness mostly repeats.", "note": "This is one small glass. Its step scatters from glass to glass by 0.6 to 1.2 V, depending on the layer, so only the mean of many is a prediction. A state's shares are as the DFT code divides it among the atoms, and another division would give other shares.", "zero_of_the_shifts": "The blank only adds HfO₂ to HfO₂, which should shift nothing, yet its vacuum step lies 0.26 ± 0.05 V from that of the stack with no layer, for an unknown cause. So the zero of these shifts is unsure by about that much, and those from the blank were mostly more negative than the measured ones.", "left_out_of_the_mean_because": "the gap was under 0.2 eV", "r2SCAN": {"vacuum_step_hafnia_less_silica_eV": -0.499, "slab_gap_eV": 0.004, "highest_filled_state_shares": {"Si": 0.01, "O": 0.53, "Hf": 0.01, "Tc": 0.45}, "lowest_empty_state_shares": {"Si": 0.01, "O": 0.7, "Hf": 0.0, "Tc": 0.29}, "threshold_shift_V": -1.334, "largest_force_left_eV_per_angstrom": 0.578, "dopants": {"Tc": {"effective_coordination_number": 3.95, "oxygen_bond_angstrom": 1.744, "share_of_its_oxygens_on_Si": 0.15, "share_of_its_oxygens_on_Hf": 0.56}}, "Si_O_Si_bridges": 43, "oxygens_on_one_Si": 9, "O_O_bonds": 1}, "structure_from_the_learned_potentials": {"cell_angstrom": [10.5, 10.5, 33.0], "elements": "Si O O O O Si O Si O O O O O O O O Si O O O O Si Si O Si Si Si Si O O O O O O O O O Si O O O Si Si O O O Si O Si Si Si Si O O Si O O O O O O O Si Si O O Si Si O Si O O Hf O O O Hf O O Hf O Hf Hf Hf O O O Hf Hf Hf O O O O O O O O O O O Hf O Hf Hf O O O Hf Hf O Hf O Hf O O O O O Hf Hf O O O O O Hf O O O O Hf Hf O Hf O O O O O O O Hf Hf Tc O Tc O O O O O Tc O O O O O O O O Tc O O O O O O O O Tc Tc O O Tc O O O O Tc", "tags": "111110011001101000000000011101110111111111001001100110110110101100000001212111111121211212121212122122221121111111212222212221112212211122221222111111111111111111111111111111111111", "positions_angstrom": [[1.425, 0.143, 12.0], [5.47, 5.088, 14.666], [8.348, 3.592, 10.472], [0.303, 9.927, 12.875], [4.128, 0.262, 10.604], [8.188, 0.898, 7.107], [1.486, 5.811, 5.458], [4.366, 10.494, 12.152], [1.486, 7.915, 13.935], [5.612, 6.841, 7.455], [10.018, 4.666, 8.718], [5.016, 1.932, 15.602], [7.721, 9.425, 17.078], [2.063, 1.444, 8.078], [8.793, 8.935, 10.645], [3.98, 1.221, 6.13], [5.26, 0.381, 6.7], [0.76, 6.857, 7.774], [5.217, 0.581, 8.301], [10.128, 4.132, 6.211], [8.543, 2.496, 7.434], [6.962, 6.324, 8.253], [1.515, 7.2, 6.368], [6.756, 0.891, 6.295], [4.861, 9.972, 9.409], [2.886, 8.155, 13.23], [9.583, 2.535, 10.805], [5.599, 8.801, 13.963], [9.312, 0.175, 6.133], [0.32, 3.478, 11.268], [8.478, 7.542, 18.992], [3.022, 7.248, 11.896], [3.102, 7.544, 6.581], [0.556, 7.64, 11.07], [4.704, 1.243, 13.064], [1.728, 1.625, 12.419], [6.269, 9.419, 9.99], [8.647, 1.822, 13.643], [1.441, 10.428, 10.393], [10.227, 1.634, 9.579], [6.685, 5.52, 9.659], [5.748, 1.282, 14.36], [1.259, 4.335, 6.172], [4.125, 8.691, 8.716], [1.805, 5.713, 9.936], [7.865, 5.227, 7.388], [2.407, 1.551, 6.448], [8.853, 6.235, 10.984], [0.011, 8.639, 13.866], [0.943, 5.465, 8.595], [9.067, 4.085, 7.467], [7.749, 9.154, 9.409], [0.509, 9.096, 23.02], [0.387, 9.993, 7.997], [9.468, 7.672, 11.404], [10.093, 8.829, 15.38], [1.448, 0.438, 5.752], [9.39, 7.8, 13.028], [4.82, 9.595, 21.639], [7.754, 7.709, 8.686], [9.636, 2.924, 14.257], [8.077, 10.421, 8.452], [7.749, 5.067, 10.803], [1.663, 6.484, 11.339], [0.643, 8.482, 5.815], [5.111, 9.277, 6.376], [0.287, 9.986, 6.374], [4.492, 8.036, 7.259], [2.027, 2.975, 5.714], [0.948, 0.635, 8.999], [1.867, 4.512, 7.675], [1.285, 5.444, 12.507], [8.393, 9.694, 26.003], [10.125, 10.48, 18.364], [4.512, 9.687, 27.489], [3.273, 8.604, 17.708], [2.212, 2.65, 21.815], [3.265, 9.159, 23.724], [4.014, 2.191, 20.858], [0.697, 2.947, 15.712], [5.585, 7.257, 22.89], [4.008, 2.026, 17.297], [0.558, 0.932, 27.1], [5.006, 3.979, 20.033], [7.278, 0.945, 25.72], [8.188, 5.357, 14.834], [6.542, 2.656, 20.149], [5.81, 0.94, 27.114], [8.085, 2.344, 21.638], [3.15, 6.178, 26.009], [3.256, 3.74, 11.668], [1.703, 9.68, 27.528], [3.495, 8.425, 18.884], [4.512, 6.181, 27.491], [8.264, 7.619, 21.725], [1.705, 6.177, 27.528], [3.206, 6.142, 23.853], [6.958, 6.193, 27.542], [1.707, 2.678, 27.527], [3.649, 4.554, 21.694], [4.562, 4.437, 25.526], [0.56, 7.93, 27.105], [4.558, 0.935, 25.528], [0.559, 4.43, 27.104], [10.196, 0.646, 23.356], [5.912, 4.546, 23.139], [4.515, 2.689, 27.483], [7.393, 4.366, 17.912], [9.331, 10.44, 16.225], [9.295, 7.97, 23.35], [10.002, 3.893, 17.129], [7.186, 6.017, 22.015], [9.477, 0.98, 21.591], [9.818, 4.54, 23.417], [9.805, 0.944, 25.516], [1.538, 1.166, 22.838], [9.81, 7.939, 25.521], [4.562, 7.93, 25.531], [9.762, 9.694, 27.474], [5.809, 4.44, 27.116], [8.396, 6.193, 26.009], [2.293, 2.924, 16.823], [7.28, 7.942, 25.723], [6.958, 2.691, 27.536], [6.955, 9.691, 27.533], [6.675, 1.14, 22.116], [1.871, 7.633, 23.114], [8.486, 4.456, 21.865], [2.031, 0.93, 25.712], [9.764, 6.188, 27.482], [6.08, 9.813, 24.002], [8.394, 2.694, 26.005], [3.148, 9.681, 26.01], [8.688, 9.766, 23.915], [5.509, 0.843, 20.467], [6.678, 7.605, 14.067], [9.807, 4.442, 25.52], [2.036, 7.928, 25.719], [7.28, 4.447, 25.725], [2.032, 4.429, 25.714], [6.857, 9.728, 19.804], [9.766, 2.69, 27.476], [5.811, 7.937, 27.118], [3.148, 2.682, 26.006], [4.994, 8.865, 23.213], [7.02, 2.132, 13.815], [6.825, 5.745, 13.962], [5.972, 10.162, 14.735], [8.349, 6.148, 23.906], [1.631, 9.57, 20.103], [0.318, 6.464, 23.348], [4.689, 3.588, 18.175], [1.784, 3.585, 12.411], [3.414, 2.974, 23.718], [3.634, 5.711, 19.169], [8.181, 1.771, 17.134], [1.102, 6.692, 18.676], [2.355, 0.445, 17.875], [5.382, 9.269, 12.412], [4.9, 0.788, 18.58], [9.084, 2.871, 19.599], [1.167, 0.343, 19.108], [6.944, 5.062, 12.249], [0.938, 3.879, 22.675], [9.007, 1.636, 12.027], [8.966, 2.597, 23.672], [6.141, 5.531, 20.472], [1.932, 3.563, 14.166], [4.112, 8.158, 14.278], [2.854, 9.792, 12.599], [2.088, 5.992, 19.828], [8.611, 3.224, 17.983], [1.42, 4.462, 20.192], [5.897, 7.622, 18.17], [4.219, 4.582, 23.465], [2.218, 7.108, 21.254], [8.706, 0.418, 14.436], [0.394, 1.099, 16.016], [1.274, 1.816, 20.048], [7.231, 8.569, 18.542]]}, "structure_after_r2SCAN": {"cell_angstrom": [10.5, 10.5, 33.0], "elements": "Si O O O O Si O Si O O O O O O O O Si O O O O Si Si O Si Si Si Si O O O O O O O O O Si O O O Si Si O O O Si O Si Si Si Si O O Si O O O O O O O Si Si O O Si Si O Si O O Hf O O O Hf O O Hf O Hf Hf Hf O O O Hf Hf Hf O O O O O O O O O O O Hf O Hf Hf O O O Hf Hf O Hf O Hf O O O O O Hf Hf O O O O O Hf O O O O Hf Hf O Hf O O O O O O O Hf Hf Tc O Tc O O O O O Tc O O O O O O O O Tc O O O O O O O O Tc Tc O O Tc O O O O Tc", "tags": "111110011001101000000000011101110111111111001001100110110110101100000001212111111121211212121212122122221121111111212222212221112212211122221222111111111111111111111111111111111111", "positions_angstrom": [[1.396, 0.108, 12.0], [5.068, 5.083, 14.373], [8.341, 3.572, 10.424], [0.275, 9.861, 12.845], [4.129, 0.251, 10.608], [8.188, 0.898, 7.107], [1.486, 5.811, 5.458], [4.343, 10.445, 12.156], [1.464, 7.871, 13.906], [5.612, 6.841, 7.455], [10.018, 4.666, 8.718], [5.053, 1.818, 15.644], [7.842, 9.333, 17.204], [2.063, 1.444, 8.078], [8.789, 8.917, 10.648], [3.98, 1.221, 6.13], [5.26, 0.381, 6.7], [0.76, 6.857, 7.774], [5.217, 0.581, 8.301], [10.128, 4.132, 6.211], [8.543, 2.496, 7.434], [6.962, 6.324, 8.253], [1.515, 7.2, 6.368], [6.756, 0.891, 6.295], [4.861, 9.972, 9.409], [2.864, 8.121, 13.213], [9.589, 2.542, 10.802], [5.59, 8.716, 13.923], [9.312, 0.175, 6.133], [0.31, 3.491, 11.26], [9.165, 8.025, 19.298], [3.007, 7.244, 11.859], [3.102, 7.544, 6.581], [0.528, 7.584, 11.053], [4.662, 1.162, 13.111], [1.696, 1.58, 12.456], [6.273, 9.424, 9.982], [8.626, 1.773, 13.635], [1.438, 10.416, 10.383], [10.229, 1.632, 9.562], [6.664, 5.508, 9.639], [5.748, 1.187, 14.374], [1.259, 4.335, 6.172], [4.125, 8.691, 8.716], [1.813, 5.696, 9.925], [7.865, 5.227, 7.388], [2.407, 1.551, 6.448], [8.813, 6.21, 10.946], [-0.017, 8.578, 13.846], [0.943, 5.465, 8.595], [9.067, 4.085, 7.467], [7.755, 9.151, 9.416], [0.372, 8.824, 23.143], [0.387, 9.993, 7.997], [9.442, 7.626, 11.396], [10.07, 8.749, 15.364], [1.448, 0.438, 5.752], [9.364, 7.739, 13.012], [4.786, 9.35, 21.592], [7.754, 7.709, 8.686], [9.598, 2.849, 14.309], [8.077, 10.421, 8.452], [7.714, 5.031, 10.796], [1.655, 6.448, 11.34], [0.643, 8.482, 5.815], [5.111, 9.277, 6.376], [0.287, 9.986, 6.374], [4.492, 8.036, 7.259], [2.027, 2.975, 5.714], [0.948, 0.635, 8.999], [1.867, 4.512, 7.675], [1.342, 5.41, 12.52], [8.236, 9.412, 26.077], [10.115, 10.614, 18.328], [4.355, 9.405, 27.563], [3.925, 8.438, 17.843], [2.144, 2.36, 22.041], [3.17, 8.891, 23.747], [3.818, 1.875, 20.88], [0.746, 2.834, 15.691], [5.45, 7.017, 22.954], [4.029, 1.874, 17.34], [0.401, 0.65, 27.174], [4.753, 3.806, 20.158], [7.121, 0.663, 25.794], [7.831, 5.111, 14.994], [6.361, 2.527, 20.304], [5.653, 0.658, 27.188], [7.938, 2.112, 21.716], [2.993, 5.896, 26.083], [3.287, 3.668, 11.651], [1.546, 9.398, 27.602], [3.878, 8.416, 19.058], [4.355, 5.9, 27.565], [8.119, 7.374, 21.775], [1.548, 5.895, 27.602], [3.022, 5.832, 23.936], [6.801, 5.912, 27.616], [1.55, 2.397, 27.601], [3.365, 4.27, 21.759], [4.405, 4.155, 25.6], [0.404, 7.648, 27.178], [4.402, 0.653, 25.602], [0.402, 4.148, 27.177], [10.019, 0.372, 23.427], [5.792, 4.24, 23.156], [4.358, 2.407, 27.557], [7.389, 4.197, 17.931], [9.356, 10.39, 16.163], [9.158, 7.697, 23.413], [10.04, 3.695, 17.221], [7.049, 5.775, 22.057], [9.339, 0.743, 21.657], [9.677, 4.272, 23.453], [9.648, 0.662, 25.59], [1.382, 0.876, 23.006], [9.653, 7.657, 25.595], [4.406, 7.648, 25.605], [9.606, 9.412, 27.548], [5.652, 4.158, 27.19], [8.239, 5.911, 26.083], [2.294, 2.736, 16.839], [7.124, 7.66, 25.797], [6.801, 2.409, 27.61], [6.798, 9.409, 27.607], [6.518, 0.936, 22.225], [1.727, 7.351, 23.221], [8.337, 4.216, 21.922], [1.875, 0.648, 25.786], [9.607, 5.906, 27.556], [5.924, 9.593, 24.012], [8.237, 2.412, 26.079], [2.991, 9.399, 26.084], [8.515, 9.476, 23.982], [5.412, 0.694, 20.503], [6.608, 7.471, 13.993], [9.65, 4.16, 25.594], [1.879, 7.647, 25.793], [7.123, 4.165, 25.799], [1.875, 4.148, 25.788], [7.114, 9.899, 19.914], [9.609, 2.408, 27.55], [5.654, 7.655, 27.192], [2.991, 2.4, 26.079], [4.87, 8.649, 23.17], [6.996, 2.054, 13.796], [6.606, 5.581, 13.963], [6.007, 10.063, 14.699], [8.195, 5.884, 23.967], [1.364, 9.565, 20.236], [0.178, 6.174, 23.385], [4.607, 3.438, 18.273], [1.82, 3.542, 12.391], [3.224, 2.728, 23.846], [3.405, 5.492, 19.298], [8.132, 1.66, 17.026], [1.356, 7.179, 18.54], [2.391, 0.37, 18.061], [5.349, 9.208, 12.379], [4.974, 0.634, 18.582], [8.91, 2.588, 19.594], [1.109, 0.35, 19.196], [6.923, 4.968, 12.226], [0.693, 3.594, 22.524], [9.001, 1.633, 12.014], [8.811, 2.333, 23.75], [5.924, 5.316, 20.579], [1.917, 3.527, 14.181], [4.081, 8.143, 14.261], [2.825, 9.752, 12.569], [1.927, 6.207, 19.775], [8.586, 3.044, 17.974], [0.77, 5.002, 20.022], [6.556, 7.397, 18.74], [4.14, 4.315, 23.537], [2.167, 7.149, 21.314], [8.698, 0.34, 14.381], [0.459, 0.951, 15.883], [1.155, 1.831, 20.112], [7.672, 8.649, 18.824]]}, "run_times": ["melt and quench of 2 cells with the learned potential PET-MAD, 64 runs (180 atoms): 2,883 to 8,793 s each on 4 vCPUs (AMD EPYC, Intel Xeon).", "r²SCAN relaxation, 114 runs (180 atoms): 167 to 1,161 s each on 16 vCPUs (AMD EPYC, Intel Xeon).", "HSE06 single point, 4 runs (180 atoms): 916 to 1,909 s each on 16 vCPUs (AMD EPYC, Intel Xeon).", "r²SCAN relaxation (180 atoms): 895 s on 16 vCPUs (AMD EPYC)."]}